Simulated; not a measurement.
{"material": "amorphous SiO₂/largely crystalline HfO₂ with an oxide layer of 50% Sm and 50% Ti", "family": "dipole layers between amorphous silica and largely crystalline hafnia", "design": {"dopant": "Ti", "codopant": "Sm", "share": 50}, "added_cations_1e14_per_cm2": {"Sm": 3.63, "Ti": 3.63}, "method": "Learned potentials made this structure. NEP89 quenched the two films, and PET-MAD relaxed them, and then, with every mass set to 25 u, melted the middle of the stack at 5000 K, held it at 3200 K for 4.5 ps, cooled it to 1400 K in 9 ps and then to 100 K, and relaxed it. r²SCAN in our DFT code at 500 eV (PAW, Γ point, dipole correction) then relaxed it for up to 12 steps, towards 0.12 eV/Å. Atoms tagged 0 stayed where the potentials put them, and those tagged 2 moved as one body. The undoped stacks' and crystalline oxides' values were calculated beforehand in our DFT code, with the same PAW files. A threshold shift is the vacuum step of a blank, which is the same stack with a layer of HfO₂, less this stack's. The learned potential is poor for open 4f shells, so it melted Y in place of Sm, and only the DFT relaxation tells the two apart. There Sm is trivalent, with its 4f electrons held in the core, so their levels are left out of the gap.", "check_against_measurements": "This method missed its check: for six elements, differences between mean shifts were 0.32 V off, where 0.25 was allowed and predicting no change gives 0.44. That supports a large change's direction, and not its size. The other quantities are unchecked. No measured shift was compared for Sm. Measured with Ti alone, in other stacks: about +0.25 V for 1 nm of its oxide (Maeng et al., Applied Physics Letters 96, 082905, 2010).", "limits": "There is no silicon channel, gate metal or fixed charge, and the layer was put at the interface by hand. The potentials have no explicit long-range electrostatics. PET-MAD's energies favour large dipoles more than r²SCAN's do, so it probably exaggerates differences between layers. The slab's free faces can set its gap. The melt's height is fixed by an assumed volume for each oxide, which the added thickness mostly repeats.", "note": "This is one small glass. Its step scatters from glass to glass by 0.6 to 1.2 V, depending on the layer, so only the mean of many is a prediction. A state's shares are as our DFT code divides it among the atoms, and another division would give other shares.", "caution": "Some of these results are doubtful; see the notes after them.", "zero_of_the_shifts": "The blank only adds HfO₂ to HfO₂, which should shift nothing, yet its vacuum step lies 0.26 ± 0.05 V from that of the stack with no layer, for an unknown cause. So the zero of these shifts is unsure by about that much, and those from the blank were mostly more negative than the measured ones. This layer's mean shift is negative from the blank and positive from the stack with no layer, so the calculation doesn't show which way it moves a threshold.", "threshold_shift_of_all_cells_V": {"mean": -0.202, "standard_error": 0.065, "cells": 126, "mean_from_the_stack_with_no_layer": 0.062}, "r2SCAN": {"vacuum_step_hafnia_less_silica_eV": -1.978, "slab_gap_eV": 3.436, "highest_filled_state_shares": {"O": 0.95, "Si": 0.02, "Hf": 0.01, "Sm": 0.01, "Ti": 0.02}, "lowest_empty_state_shares": {"O": 0.23, "Si": 0.02, "Hf": 0.06, "Sm": 0.0, "Ti": 0.69}, "threshold_shift_V": 0.072, "largest_force_left_eV_per_angstrom": 0.573, "dopants": {"Sm": {"effective_coordination_number": 5.58, "oxygen_bond_angstrom": 2.342, "share_of_its_oxygens_on_Si": 0.2, "share_of_its_oxygens_on_Hf": 0.75}, "Ti": {"effective_coordination_number": 4.29, "oxygen_bond_angstrom": 1.867, "share_of_its_oxygens_on_Si": 0.6, "share_of_its_oxygens_on_Hf": 0.2}}, "Si_O_Si_bridges": 41, "oxygens_on_one_Si": 14, "O_O_bonds": 0}, "structure_from_the_learned_potentials": {"cell_angstrom": [10.5, 10.5, 29.0], "elements": "O O O O O Si O Si O O O O Si O Si O Si O Si O O O O Si O Si Si Si O Si O O O Si O Si Si O Si Si O O Si O O Si O Si O O O O O O O Si Si O O O O Si O O O O O O Si O O Si O Hf O O O O Hf Hf O O Hf O O Hf O O Hf O Hf O O O O O Hf O Hf O O O O O O O Hf O O O Hf Hf Hf O O Hf O Hf Hf O O O Hf Hf Hf O O O O O O Hf Hf Hf O O Hf O O O O O O Hf O Sm Ti Ti O O Ti O O O Sm O O O Sm O O Sm O Ti O O", "tags": "0001011101010110011000000001011011100000001011011100110001011111101111011222212112112211212122221211222212212112211212122211112221121112111112121111111111111111111111", "positions_angstrom": [[1.98, 3.914, 7.866], [7.871, 2.614, 7.984], [5.545, 5.747, 6.488], [4.345, 7.546, 9.667], [4.013, 0.08, 5.908], [0.816, 1.593, 11.909], [3.919, 3.731, 10.995], [0.754, 4.746, 11.636], [9.98, 6.447, 5.106], [9.984, 0.723, 12.178], [4.756, 4.007, 8.256], [7.434, 0.946, 12.002], [0.583, 4.335, 8.596], [6.46, 8.923, 10.297], [3.44, 8.189, 10.871], [0.914, 9.46, 8.846], [7.845, 2.907, 6.369], [10.272, 2.776, 15.645], [2.058, 10.495, 9.46], [8.814, 4.104, 5.848], [8.344, 1.584, 5.534], [6.611, 7.559, 8.165], [1.002, 4.284, 5.452], [5.262, 9.753, 6.524], [1.362, 9.98, 6.332], [8.335, 0.04, 6.056], [10.143, 5.045, 5.947], [8.723, 0.36, 11.26], [5.351, 8.254, 5.9], [7.545, 5.141, 10.908], [1.49, 1.356, 13.394], [2.798, 0.661, 8.159], [10.138, 5.609, 12.402], [7.64, 8.118, 11.086], [3.493, 3.072, 13.841], [9.176, 7.733, 5.745], [5.084, 4.227, 6.686], [10.095, 8.07, 7.041], [2.203, 3.553, 6.278], [0.196, 9.522, 7.397], [6.27, 3.27, 6.118], [4.989, 9.603, 8.111], [5.901, 1.454, 11.802], [9.394, 0.018, 7.311], [8.809, 1.177, 9.882], [5.106, 3.606, 9.84], [2.123, 1.965, 5.973], [4.306, 3.76, 12.612], [8.816, 9.236, 11.101], [6.131, 4.817, 10.187], [6.756, 10.362, 6.395], [8.835, 9.25, 5.127], [2.17, 7.304, 11.314], [7.103, 7.93, 12.632], [10.26, 2.956, 8.768], [2.582, 0.539, 6.56], [6.294, 7.138, 6.618], [3.1, 9.665, 10.349], [7.734, 7.048, 5.937], [5.677, 2.828, 12.675], [8.459, 3.895, 10.352], [0.399, 4.174, 16.258], [8.021, 6.668, 10.475], [2.153, 4.996, 12.445], [1.512, 1.089, 10.535], [10.331, 5.324, 7.549], [5.686, 2.076, 10.231], [0.833, 5.029, 10.025], [8.783, 2.678, 9.307], [7.33, 5.23, 12.496], [3.7, 4.014, 5.87], [5.566, 8.417, 9.056], [9.777, 5.276, 15.867], [1.749, 7.385, 22.366], [5.246, 0.702, 23.894], [10.498, 1.016, 22.067], [5.246, 3.51, 23.832], [3.322, 2.62, 18.054], [8.75, 2.135, 22.361], [3.319, 2.931, 15.76], [6.662, 0.052, 18.972], [1.746, 0.703, 23.889], [3.574, 3.812, 19.777], [5.124, 0.167, 12.424], [5.25, 8.763, 23.84], [5.25, 7.386, 22.37], [5.364, 7.607, 14.469], [1.714, 7.579, 20.229], [3.5, 10.051, 23.465], [6.772, 7.73, 18.116], [0.0, 10.053, 23.463], [8.736, 2.429, 20.268], [3.498, 1.017, 22.074], [8.749, 5.95, 23.891], [5.244, 5.949, 23.894], [7.003, 8.794, 21.889], [1.903, 1.181, 18.466], [10.498, 6.269, 22.072], [8.546, 0.968, 18.656], [5.22, 7.914, 20.17], [1.747, 5.949, 23.887], [3.498, 6.27, 22.071], [1.745, 3.51, 23.826], [6.998, 6.27, 22.078], [5.246, 2.597, 16.196], [3.492, 3.539, 21.876], [10.496, 4.799, 23.456], [8.883, 10.134, 20.214], [10.498, 8.79, 21.886], [8.938, 4.857, 19.442], [10.477, 3.572, 19.718], [3.495, 4.799, 23.458], [5.247, 2.135, 22.365], [7.209, 2.636, 18.304], [10.116, 10.309, 15.055], [7.0, 10.052, 23.47], [5.176, 2.495, 20.138], [1.747, 2.134, 22.358], [7.172, 8.847, 19.778], [1.752, 8.761, 23.835], [8.747, 3.511, 23.83], [10.494, 3.54, 21.873], [1.822, 6.211, 18.608], [5.242, 6.41, 18.562], [10.295, 8.743, 19.645], [1.418, 9.975, 19.432], [6.997, 3.544, 21.879], [6.999, 1.02, 22.08], [8.75, 8.762, 23.843], [10.456, 1.837, 18.425], [0.612, 4.406, 17.875], [6.997, 4.8, 23.462], [7.14, 3.991, 19.756], [3.295, 8.918, 19.745], [8.707, 7.523, 20.188], [8.753, 0.704, 23.891], [8.397, 9.716, 15.878], [1.871, 2.314, 20.171], [6.759, 5.117, 17.911], [3.601, 5.156, 18.18], [4.216, 8.107, 12.309], [3.507, 8.793, 21.884], [0.161, 7.257, 18.172], [8.75, 7.389, 22.371], [6.78, 5.166, 15.119], [7.261, 3.33, 16.178], [2.878, 6.63, 12.93], [5.766, 9.08, 13.419], [8.041, 1.095, 16.618], [1.916, 4.358, 15.738], [6.244, 6.106, 13.752], [5.331, 5.101, 20.087], [8.737, 7.742, 15.606], [4.592, 5.325, 13.113], [5.285, 1.448, 18.165], [9.057, 9.449, 17.891], [1.746, 7.154, 14.172], [2.062, 1.318, 16.215], [10.141, 6.72, 14.196], [6.784, 9.865, 14.692], [0.468, 3.142, 11.771], [8.615, 6.575, 17.531], [3.418, 7.593, 18.276], [0.631, 1.243, 14.975], [1.725, 4.87, 20.072], [3.7, 0.026, 18.655]]}, "structure_after_r2SCAN": {"cell_angstrom": [10.5, 10.5, 29.0], "elements": "O O O O O Si O Si O O O O Si O Si O Si O Si O O O O Si O Si Si Si O Si O O O Si O Si Si O Si Si O O Si O O Si O Si O O O O O O O Si Si O O O O Si O O O O O O Si O O Si O Hf O O O O Hf Hf O O Hf O O Hf O O Hf O Hf O O O O O Hf O Hf O O O O O O O Hf O O O Hf Hf Hf O O Hf O Hf Hf O O O Hf Hf Hf O O O O O O Hf Hf Hf O O Hf O O O O O O Hf O Sm Ti Ti O O Ti O O O Sm O O O Sm O O Sm O Ti O O", "tags": "0001011101010110011000000001011011100000001011011100110001011111101111011222212112112211212122221211222212212112211212122211112221121112111112121111111111111111111111", "positions_angstrom": [[1.98, 3.914, 7.866], [7.871, 2.614, 7.984], [5.545, 5.747, 6.488], [4.277, 7.577, 9.573], [4.013, 0.08, 5.908], [0.892, 1.624, 11.783], [3.882, 3.837, 10.992], [0.754, 4.811, 11.58], [9.98, 6.447, 5.106], [9.963, 0.95, 12.253], [4.756, 4.007, 8.256], [7.41, 1.172, 12.145], [0.583, 4.335, 8.596], [6.447, 8.957, 10.265], [3.363, 8.243, 10.752], [0.914, 9.46, 8.846], [7.845, 2.907, 6.369], [10.224, 2.436, 15.019], [2.028, 10.512, 9.414], [8.814, 4.104, 5.848], [8.344, 1.584, 5.534], [6.611, 7.559, 8.165], [1.002, 4.284, 5.452], [5.262, 9.753, 6.524], [1.362, 9.98, 6.332], [8.335, 0.04, 6.056], [10.143, 5.045, 5.947], [8.668, 0.518, 11.385], [5.351, 8.254, 5.9], [7.564, 5.203, 10.928], [1.788, 1.067, 13.039], [2.798, 0.661, 8.159], [9.954, 5.512, 12.201], [7.596, 8.192, 11.125], [3.236, 3.292, 13.765], [9.176, 7.733, 5.745], [5.084, 4.227, 6.686], [10.095, 8.07, 7.041], [2.203, 3.553, 6.278], [0.196, 9.522, 7.397], [6.27, 3.27, 6.118], [4.989, 9.603, 8.111], [5.849, 1.569, 11.847], [9.394, 0.018, 7.311], [8.741, 1.24, 9.958], [5.097, 3.71, 9.851], [2.123, 1.965, 5.973], [4.208, 3.857, 12.614], [8.704, 9.384, 11.312], [6.137, 4.909, 10.186], [6.756, 10.362, 6.395], [8.835, 9.25, 5.127], [2.119, 7.416, 11.299], [6.936, 7.94, 12.606], [10.26, 2.956, 8.768], [2.582, 0.539, 6.56], [6.294, 7.138, 6.618], [3.077, 9.762, 10.346], [7.734, 7.048, 5.937], [5.555, 2.891, 12.793], [8.453, 3.954, 10.328], [0.038, 3.835, 15.796], [8.023, 6.749, 10.529], [1.955, 5.298, 12.566], [1.347, 1.143, 10.331], [10.331, 5.324, 7.549], [5.682, 2.198, 10.301], [0.899, 5.061, 9.986], [8.772, 2.716, 9.306], [7.26, 5.224, 12.513], [3.7, 4.014, 5.87], [5.555, 8.413, 9.037], [9.243, 4.742, 15.464], [1.526, 6.995, 21.856], [5.023, 0.312, 23.384], [10.275, 0.625, 21.558], [5.022, 3.119, 23.322], [3.174, 2.276, 17.707], [8.526, 1.744, 21.851], [3.138, 3.21, 15.728], [6.506, -0.273, 18.512], [1.523, 0.312, 23.379], [3.418, 3.46, 19.329], [5.073, 0.256, 12.372], [5.027, 8.372, 23.33], [5.026, 6.996, 21.86], [5.06, 7.65, 14.331], [1.466, 7.178, 19.702], [3.276, 9.66, 22.955], [6.431, 7.448, 17.604], [-0.223, 9.662, 22.954], [8.503, 2.025, 19.775], [3.275, 0.626, 21.564], [8.526, 5.559, 23.381], [5.02, 5.558, 23.384], [6.779, 8.404, 21.379], [1.713, 0.824, 17.998], [10.275, 5.878, 21.562], [8.364, 0.628, 18.164], [4.976, 7.534, 19.673], [1.524, 5.558, 23.377], [3.275, 5.879, 21.561], [1.522, 3.119, 23.316], [6.774, 5.88, 21.568], [5.05, 2.586, 15.788], [3.268, 3.148, 21.366], [10.272, 4.408, 22.946], [8.708, 9.73, 19.699], [10.275, 8.399, 21.376], [8.733, 4.444, 19.038], [10.248, 3.174, 19.24], [3.271, 4.409, 22.948], [5.024, 1.744, 21.855], [7.041, 2.296, 17.766], [10.35, 9.948, 14.797], [6.776, 9.662, 22.96], [5.014, 2.125, 19.639], [1.524, 1.744, 21.848], [6.946, 8.501, 19.28], [1.528, 8.37, 23.325], [8.524, 3.12, 23.32], [10.27, 3.15, 21.363], [1.587, 5.81, 17.986], [5.014, 6.076, 18.016], [10.087, 8.33, 19.127], [1.185, 9.569, 18.864], [6.773, 3.153, 21.369], [6.775, 0.629, 21.57], [8.527, 8.371, 23.333], [10.274, 1.45, 17.969], [0.346, 3.939, 17.401], [6.773, 4.409, 22.953], [6.917, 3.605, 19.257], [3.045, 8.51, 19.234], [8.465, 7.138, 19.643], [8.53, 0.313, 23.381], [8.5, 9.458, 15.413], [1.65, 1.922, 19.709], [6.548, 4.777, 17.574], [3.426, 4.711, 17.365], [4.241, 8.196, 12.115], [3.284, 8.402, 21.374], [-0.02, 6.864, 17.582], [8.526, 6.998, 21.861], [6.56, 5.353, 15.13], [7.187, 3.163, 15.597], [3.005, 6.821, 12.934], [5.579, 9.116, 13.317], [8.095, 0.842, 16.141], [1.433, 4.572, 15.357], [6.186, 6.235, 13.68], [5.003, 4.769, 19.563], [8.718, 7.482, 15.034], [4.555, 5.413, 13.034], [5.104, 1.036, 17.486], [8.838, 9.029, 17.388], [2.018, 7.406, 14.22], [2.004, 1.318, 15.868], [10.489, 6.404, 14.097], [6.698, 9.77, 14.56], [0.688, 3.197, 11.785], [8.288, 6.278, 16.986], [3.176, 7.162, 17.77], [0.748, 0.954, 14.534], [1.587, 4.5, 19.476], [3.479, -0.372, 18.189]]}, "notes_on_the_results": {"known_limit": "Where our DFT code holds a lanthanide's 4f shell in the core, it uses pslibrary's PAW files with an added f projector. That projector was set by agreement with VASP, so a repeat in VASP isn't wholly independent. "}, "run_times": ["melt and quench of 2 cells with the learned potential PET-MAD, 64 runs (166 atoms): 2,433 to 7,972 s each on 4 vCPUs (AMD EPYC, Intel Xeon).", "r²SCAN relaxation in our DFT code, 128 runs (166 atoms): 126 to 1,040 s each on 16 vCPUs (AMD EPYC, Intel Xeon).", "HSE06 single point in our DFT code, 4 runs (166 atoms): 474 to 921 s each on 16 vCPUs (AMD EPYC)."]}